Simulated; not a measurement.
{"material": "amorphous SiO₂/largely crystalline HfO₂ with an oxide layer of 50% Gd and 50% Tm", "family": "dipole layers between amorphous silica and largely crystalline hafnia", "design": {"dopant": "Tm", "codopant": "Gd", "share": 50}, "added_cations_1e14_per_cm2": {"Gd": 3.63, "Tm": 3.63}, "method": "Learned potentials made this structure. NEP89 quenched the two films, and PET-MAD relaxed them, and then, with every mass set to 25 u, melted the middle of the stack at 5000 K, held it at 3200 K for 4.5 ps, cooled it to 1400 K in 9 ps and then to 100 K, and relaxed it. r²SCAN in VASP at 420 eV (PAW, Γ point, dipole correction) then relaxed it for up to 12 steps, towards 0.12 eV/Å. Atoms tagged 0 stayed where the potentials put them, and those tagged 2 moved as one body. A threshold shift is the vacuum step of a blank, which is the same stack with a layer of HfO₂, less this stack's. The learned potential is poor for open 4f shells, so it melted Y in place of Gd, and only the DFT relaxation tells the two apart. There Gd is trivalent, with its 4f electrons held in the core, so their levels are left out of the gap. The learned potential is poor for open 4f shells, so it melted Lu in place of Tm, and only the DFT relaxation tells the two apart. There Tm is trivalent, with its 4f electrons held in the core, so their levels are left out of the gap. Our DFT code has no PAW file of Eu, Gd or Yb with 4f in the core, so VASP calculated these cells. The undoped ones are our DFT code's.", "check_against_measurements": "This method missed its check: for six elements, differences between mean shifts were 0.32 V off, where 0.25 was allowed and predicting no change gives 0.44. That supports a large change's direction, and not its size. The other quantities are unchecked. Measured with Gd alone, in other stacks: about −0.35 V from a cap of unknown dose, though +0.11 V without the gate's silicon overlayer (Caraveo-Frescas et al., Applied Physics Letters, 2012). No measured shift was compared for Tm.", "limits": "There is no silicon channel, gate metal or fixed charge, and the layer was put at the interface by hand. The potentials have no explicit long-range electrostatics. PET-MAD's energies favour large dipoles more than r²SCAN's do, so it probably exaggerates differences between layers. The slab's free faces can set its gap. The melt's height is fixed by an assumed volume for each oxide, which the added thickness mostly repeats.", "note": "This is one small glass. Its step scatters from glass to glass by 0.6 to 1.2 V, depending on the layer, so only the mean of many is a prediction. A state's shares are of its weight inside VASP's PAW spheres, and another division would give other shares.", "caution": "Some of these results are doubtful; see the notes after them.", "zero_of_the_shifts": "The blank only adds HfO₂ to HfO₂, which should shift nothing, yet its vacuum step lies 0.26 ± 0.05 V from that of the stack with no layer, for an unknown cause. So the zero of these shifts is unsure by about that much, and those from the blank were mostly more negative than the measured ones.", "threshold_shift_of_all_cells_V": {"mean": -0.281, "standard_error": 0.082, "cells": 128, "mean_from_the_stack_with_no_layer": -0.016}, "r2SCAN": {"vacuum_step_hafnia_less_silica_eV": -0.456, "slab_gap_eV": 4.028, "highest_filled_state_shares": {"O": 0.94, "Si": 0.0, "Hf": 0.02, "Gd": 0.01, "Tm": 0.02}, "lowest_empty_state_shares": {"O": 0.13, "Si": 0.0, "Hf": 0.82, "Gd": 0.03, "Tm": 0.01}, "threshold_shift_V": -0.913, "largest_force_left_eV_per_angstrom": 0.622, "dopants": {"Gd": {"effective_coordination_number": 5.01, "oxygen_bond_angstrom": 2.306, "share_of_its_oxygens_on_Si": 0.38, "share_of_its_oxygens_on_Hf": 0.71}, "Tm": {"effective_coordination_number": 5.29, "oxygen_bond_angstrom": 2.243, "share_of_its_oxygens_on_Si": 0.5, "share_of_its_oxygens_on_Hf": 0.55}}, "Si_O_Si_bridges": 41, "oxygens_on_one_Si": 14, "O_O_bonds": 0}, "structure_from_the_learned_potentials": {"cell_angstrom": [10.5, 10.5, 29.0], "elements": "O O Si O O O O Si Si O O Si O O O Si O O Si Si Si O O Si O O O Si O O Si Si O O O O O Si Si O O O Si Si O O Si O O Si O O O O O O O O O Si O Si Si O O O O Si Si O O Si Hf O O O Hf Hf O O O Hf O Hf O Hf Hf O O Hf Hf O O O O Hf O O O O Hf Hf O Hf Hf O O O O O O O O O Hf Hf Hf Hf O O O O O Hf O O Hf O O O O Hf O O O Hf Hf O O O Hf O O O O O Gd Tm O Tm Gd O O O Gd O O O O Tm Gd O Tm O", "tags": "10001011101011000110110111110011001110110101000100010101111001010000100011221212111121222222212221121212211211221112122212211111111212221122122111111111111111111111", "positions_angstrom": [[9.91, 2.686, 10.417], [0.514, 7.755, 7.89], [7.578, 5.099, 5.928], [5.448, 2.96, 7.282], [9.726, 0.159, 11.125], [6.96, 9.418, 5.711], [4.966, 9.205, 12.326], [0.186, 3.33, 11.683], [2.661, 0.521, 9.335], [1.35, 4.02, 5.344], [3.07, 7.968, 10.887], [0.034, 3.964, 6.328], [1.248, 1.186, 9.628], [5.08, 3.126, 16.775], [3.249, 5.728, 5.574], [6.077, 6.374, 8.182], [7.47, 6.648, 5.354], [9.676, 6.203, 9.446], [10.16, 1.164, 9.925], [3.808, 7.034, 6.338], [6.324, 2.12, 11.547], [6.825, 3.528, 10.859], [5.039, 7.69, 5.509], [8.213, 10.271, 11.682], [0.455, 7.402, 11.388], [7.489, 9.74, 10.315], [5.78, 1.186, 10.338], [5.713, 4.69, 10.53], [6.71, 7.757, 7.615], [0.316, 5.029, 7.52], [6.244, 10.379, 9.527], [4.067, 9.193, 10.969], [4.504, 6.445, 7.712], [2.979, 3.756, 7.415], [9.935, 2.995, 13.074], [3.136, 0.078, 10.884], [8.279, 6.62, 14.66], [4.164, 3.02, 8.239], [9.77, 6.31, 11.046], [5.273, 8.197, 14.619], [4.05, 3.232, 5.091], [1.808, 6.1, 9.572], [5.555, 2.891, 5.676], [4.62, 9.553, 13.957], [9.461, 0.794, 8.522], [3.743, 1.508, 8.648], [9.966, 0.881, 6.992], [5.02, 9.29, 9.657], [0.534, 10.145, 6.68], [2.902, 4.169, 5.824], [2.411, 9.718, 8.419], [6.225, 6.024, 9.735], [6.595, 4.036, 5.164], [5.054, 2.403, 12.504], [0.008, 2.388, 6.716], [7.573, 1.237, 12.192], [9.002, 10.248, 15.55], [2.387, 5.851, 12.287], [7.406, 1.678, 15.778], [0.559, 6.25, 8.53], [9.084, 4.483, 5.762], [7.721, 0.24, 16.497], [1.488, 8.949, 7.334], [4.543, 3.904, 9.604], [8.576, 0.774, 6.182], [6.12, 1.372, 5.501], [6.996, 5.216, 7.463], [7.029, 0.372, 6.437], [1.969, 6.797, 11.088], [2.605, 8.134, 6.448], [6.599, 0.377, 8.061], [6.583, 7.89, 5.991], [1.418, 3.772, 19.849], [10.436, 5.158, 19.863], [6.49, 5.573, 23.901], [1.57, 0.325, 22.095], [8.504, 3.955, 19.664], [2.682, 9.072, 22.377], [0.392, 8.118, 16.191], [9.347, 3.823, 21.896], [0.393, 1.811, 16.041], [5.074, 8.016, 16.79], [8.033, 9.166, 12.805], [6.913, 7.309, 19.293], [4.047, 2.075, 23.865], [5.132, 2.419, 14.89], [0.095, 0.321, 23.482], [4.1, 0.325, 21.901], [9.296, 2.074, 23.856], [2.684, 2.074, 22.385], [7.931, 5.572, 22.373], [9.294, 5.577, 23.852], [6.491, 9.068, 23.901], [2.646, 2.13, 20.215], [1.238, 2.073, 23.909], [5.346, 0.319, 23.486], [4.098, 3.822, 21.901], [2.794, 9.073, 20.271], [3.806, 6.329, 17.608], [6.817, 3.82, 22.094], [3.603, 7.277, 19.66], [5.345, 7.32, 23.479], [8.957, 7.326, 18.357], [5.345, 3.821, 23.487], [7.933, 2.072, 22.378], [7.973, 5.824, 20.29], [2.773, 5.322, 20.209], [1.568, 3.823, 22.095], [5.329, 6.139, 19.777], [0.584, 0.611, 13.82], [9.345, 7.321, 21.89], [6.818, 0.321, 22.091], [1.915, 3.954, 17.94], [5.108, 8.456, 18.749], [0.359, 3.665, 16.689], [0.093, 3.822, 23.484], [9.538, 1.632, 14.613], [2.681, 5.574, 22.379], [1.237, 5.575, 23.903], [9.349, 0.326, 21.894], [9.193, 3.673, 15.3], [4.096, 7.32, 21.895], [6.49, 2.069, 23.905], [1.787, 0.287, 19.568], [8.299, 0.461, 17.974], [8.064, 2.077, 20.292], [9.078, 0.342, 19.766], [2.088, 0.17, 17.71], [6.793, 4.041, 18.622], [3.054, 8.337, 16.279], [0.181, 1.715, 19.585], [0.092, 7.322, 23.476], [7.926, 8.978, 20.21], [1.564, 7.323, 22.084], [4.048, 9.07, 23.851], [7.931, 9.071, 22.371], [10.205, 7.31, 19.831], [0.117, 9.434, 19.743], [6.815, 7.322, 22.084], [1.239, 9.069, 23.901], [1.833, 6.85, 16.831], [9.297, 9.073, 23.846], [4.046, 5.575, 23.856], [3.215, 2.729, 14.232], [5.171, 5.308, 11.906], [1.487, 7.189, 18.757], [1.451, 10.001, 15.799], [3.505, 4.141, 12.579], [9.284, 3.773, 17.845], [9.7, 5.214, 13.963], [4.622, 4.343, 18.64], [6.752, 9.435, 16.551], [6.32, 3.91, 14.562], [0.802, 5.376, 15.629], [6.909, 7.334, 13.075], [5.29, 0.394, 14.511], [3.017, 9.861, 13.99], [8.473, 6.368, 11.957], [1.767, 2.95, 11.778], [7.272, 3.791, 16.514], [8.652, 7.988, 16.286], [6.649, 6.841, 17.243], [2.373, 1.16, 12.949], [10.453, 4.935, 11.681]]}, "structure_after_r2SCAN": {"cell_angstrom": [10.5, 10.5, 29.0], "elements": "O O Si O O O O Si Si O O Si O O O Si O O Si Si Si O O Si O O O Si O O Si Si O O O O O Si Si O O O Si Si O O Si O O Si O O O O O O O O O Si O Si Si O O O O Si Si O O Si Hf O O O Hf Hf O O O Hf O Hf O Hf Hf O O Hf Hf O O O O Hf O O O O Hf Hf O Hf Hf O O O O O O O O O Hf Hf Hf Hf O O O O O Hf O O Hf O O O O Hf O O O Hf Hf O O O Hf O O O O O Gd Tm O Tm Gd O O O Gd O O O O Tm Gd O Tm O", "tags": "10001011101011000110110111110011001110110101000100010101111001010000100011221212111121222222212221121212211211221112122212211111111212221122122111111111111111111111", "positions_angstrom": [[9.869, 2.727, 10.37], [0.514, 7.755, 7.89], [7.578, 5.099, 5.928], [5.448, 2.96, 7.282], [9.725, 0.195, 11.131], [6.96, 9.418, 5.711], [4.883, 9.224, 12.305], [0.167, 3.375, 11.646], [2.638, 0.537, 9.314], [1.35, 4.02, 5.344], [3.118, 7.904, 10.798], [0.034, 3.964, 6.328], [1.228, 1.2, 9.608], [4.239, 3.091, 17.093], [3.249, 5.728, 5.574], [6.077, 6.374, 8.182], [7.47, 6.648, 5.354], [9.673, 6.246, 9.438], [10.142, 1.2, 9.921], [3.808, 7.034, 6.338], [6.291, 2.095, 11.596], [6.834, 3.508, 10.927], [5.039, 7.69, 5.509], [8.228, 10.228, 11.697], [0.533, 7.387, 11.373], [7.537, 9.747, 10.292], [5.818, 1.172, 10.351], [5.726, 4.669, 10.551], [6.71, 7.757, 7.615], [0.316, 5.029, 7.52], [6.271, 10.372, 9.533], [4.033, 9.186, 10.915], [4.504, 6.445, 7.712], [2.979, 3.756, 7.415], [9.872, 3.03, 13.011], [3.106, 0.056, 10.827], [7.688, 6.488, 14.542], [4.164, 3.02, 8.239], [9.791, 6.366, 11.037], [4.878, 8.061, 14.496], [4.05, 3.232, 5.091], [1.814, 6.046, 9.544], [5.555, 2.891, 5.676], [4.21, 9.425, 13.871], [9.461, 0.794, 8.522], [3.743, 1.508, 8.648], [9.966, 0.881, 6.992], [5.057, 9.278, 9.654], [0.534, 10.145, 6.68], [2.902, 4.169, 5.824], [2.411, 9.718, 8.419], [6.222, 6.015, 9.737], [6.595, 4.036, 5.164], [5.005, 2.382, 12.494], [0.008, 2.388, 6.716], [7.564, 1.198, 12.261], [8.23, 10.491, 15.228], [2.522, 5.766, 12.225], [6.422, 1.82, 15.936], [0.559, 6.25, 8.53], [9.084, 4.483, 5.762], [7.042, 0.359, 16.342], [1.488, 8.949, 7.334], [4.594, 3.899, 9.582], [8.576, 0.774, 6.182], [6.12, 1.372, 5.501], [6.996, 5.216, 7.463], [7.029, 0.372, 6.437], [2.031, 6.718, 11.069], [2.605, 8.134, 6.448], [6.599, 0.377, 8.061], [6.583, 7.89, 5.991], [0.797, 3.917, 19.577], [9.895, 5.355, 19.659], [5.963, 5.741, 23.614], [1.044, 0.493, 21.808], [7.987, 4.109, 19.44], [2.155, 9.24, 22.09], [-0.09, 8.088, 16.037], [8.821, 3.991, 21.609], [-0.174, 1.877, 15.914], [4.547, 7.885, 16.595], [7.962, 9.079, 12.751], [6.399, 7.452, 19.082], [3.52, 2.243, 23.578], [4.425, 2.235, 15.379], [-0.432, 0.49, 23.195], [3.574, 0.494, 21.614], [8.769, 2.242, 23.569], [2.158, 2.243, 22.099], [7.405, 5.74, 22.086], [8.768, 5.746, 23.565], [5.964, 9.236, 23.614], [2.184, 2.363, 19.915], [0.712, 2.241, 23.622], [4.819, 0.487, 23.199], [3.571, 3.99, 21.615], [2.286, 9.24, 19.987], [3.283, 6.361, 17.49], [6.29, 3.988, 21.807], [3.093, 7.39, 19.415], [4.818, 7.488, 23.192], [8.421, 7.492, 18.145], [4.819, 3.989, 23.2], [7.406, 2.24, 22.092], [7.431, 5.958, 20.032], [2.227, 5.478, 19.987], [1.041, 3.991, 21.809], [4.834, 6.295, 19.649], [0.226, 0.52, 13.77], [8.818, 7.49, 21.603], [6.291, 0.489, 21.805], [1.127, 4.359, 17.665], [4.611, 8.504, 18.486], [-0.347, 3.743, 16.449], [-0.434, 3.991, 23.198], [9.156, 1.616, 14.376], [2.155, 5.742, 22.092], [0.71, 5.743, 23.616], [8.822, 0.494, 21.607], [8.482, 3.612, 15.026], [3.569, 7.488, 21.608], [5.963, 2.237, 23.618], [1.342, 0.448, 19.292], [7.874, 0.53, 17.716], [7.572, 2.217, 20.026], [8.578, 0.495, 19.504], [1.698, 0.311, 17.457], [6.238, 4.134, 18.514], [2.55, 8.204, 16.045], [-0.288, 2.008, 19.293], [-0.434, 7.49, 23.19], [7.439, 9.165, 19.954], [1.038, 7.491, 21.798], [3.521, 9.238, 23.564], [7.405, 9.239, 22.084], [9.717, 7.491, 19.574], [-0.352, 9.664, 19.447], [6.289, 7.49, 21.797], [0.712, 9.237, 23.614], [1.33, 6.72, 16.67], [8.77, 9.241, 23.56], [3.519, 5.743, 23.57], [2.774, 2.412, 14.219], [5.271, 5.332, 11.948], [0.967, 7.322, 18.525], [1.119, 9.876, 15.57], [3.676, 4.114, 12.943], [8.605, 4.084, 17.56], [9.206, 5.16, 13.739], [4.104, 4.221, 19.063], [6.246, 9.431, 16.483], [5.072, 3.983, 14.718], [0.212, 5.367, 15.337], [6.598, 7.276, 12.817], [4.634, 0.238, 14.658], [2.616, 9.612, 13.587], [8.465, 6.42, 11.919], [1.708, 2.949, 11.729], [6.556, 4.173, 16.41], [8.15, 8.093, 16.038], [6.153, 6.743, 17.046], [2.011, 1.066, 12.792], [10.418, 4.97, 11.653]]}, "notes_on_the_results": {"known_limit": "Where our DFT code holds a lanthanide's 4f shell in the core, it uses pslibrary's PAW files with an added f projector. That projector was set by agreement with VASP, so a repeat in VASP isn't wholly independent. "}, "run_times": ["melt and quench of 2 cells with the learned potential PET-MAD, 64 runs (164 atoms): 3,252 to 5,712 s each on 4 vCPUs (AMD EPYC, Intel Xeon).", "r²SCAN relaxation in VASP, 128 runs (164 atoms): 1,380 to 11,804 s each on 16 vCPUs (AMD EPYC, Intel Xeon).", "HSE06 single point in VASP, 4 runs (164 atoms): 1,364 to 2,276 s each on 16 vCPUs (AMD EPYC)."]}